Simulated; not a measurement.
{"molecule": "W(CO)3(PH3)", "what": "The cross section and rate for the ionisation of tricarbonyl(phosphine)tungsten by electrons, with its polarisability, in the gas", "formula": "C3H3O3PW", "ligands": {"CO": "carbonyl", "PH3": "phosphine"}, "about": "Each species is calculated as one molecule in vacuum, in its lowest form found. Molecules are chosen to fill series, and some have never been made.", "series": ["The ions of M(CO)3(PH3), in the gas", "The ions of W(CO)3L (L neutral), in the gas", "The ions of W(CO)ₙ(PH3), in the gas"], "method": {"structure": "The lowest form found of the neutral, a singlet, from starts that the learned potential OrbMol-v2 proposed. It was relaxed in ωB97X-D3(BJ), in PySCF.", "cross_section": "The binary-encounter-Bethe (BEB) model of Kim and Rudd (Phys. Rev. A 50, 3954), a formula with no fitted constant, on the binding and kinetic energies of Hartree–Fock orbitals from PySCF 2.15.1. Those are in def2-TZVP. The level with the largest share (100%) of the orbital that ωB97X-D3(BJ)'s ion lacks is moved to ωB97M-V's vertical ionisation energy, as is any that lies above that, and the others keep Hartree–Fock's energies, which are often too deep. The rates depend strongly on those levels, so they're rougher than the peak. It's the total over all the ions that a collision gives, but leaves out excitation followed by autoionisation. Orbitals of like energies are listed together. Atoms beyond Ne have that basis uncontracted, and SBKJC core potentials, after Huo and Kim (Chem. Phys. Lett. 319, 576). Ionisation from those cores is left out.", "on_G₀W₀'s_levels": "The same sum, on ωB97X-D3(BJ)'s orbitals in that basis, with their binding energies from PySCF's G₀W₀ (density-fitted, by analytic continuation), and with no level moved. Each estimates a band of the photoelectron spectrum, without spin–orbit coupling, though beyond about 20 eV a real band often breaks up into satellites. Levels that DFT puts deeper than 40 eV only keep DFT's energies, and are marked so. A level's make-up is Löwdin's, in the free atoms' orbitals.", "dipole_and_polarisability": "ωB97M-V without its VV10 term, in PySCF, with all electrons in x2c-TZVPPall and diffuse functions. The polarisability is the electronic part alone, from the dipole in small static fields."}, "checks_against_measurements": ["On 1 measured peak cross section of a transition metal's compound, BEB on Hartree–Fock's levels is off by 0.30 Å² (2.0%), but that is too few to judge. BEB on G₀W₀'s levels is off by 9.7%.", "The rates, and the cross sections away from the peak, aren't checked.", "On 23 measured first photoelectron bands of transition metals' compounds (mostly closed shells), G₀W₀ is off by a mean of 0.25 eV (2.6%) and at most 0.7 eV, which passes the limit of 5% that was set beforehand. Their deeper levels aren't checked.", "On 16 measured polarisabilities (of hydrides, halides, three metallocenes and OsO4), ωB97M-V is off by a mean of 0.31 Å³ (3.6%), which passes the limit of 6% that was set beforehand, as do its trends. It had no case like this one, so this counts as unchecked."], "vertical_ionisation_energy_eV": {"ωB97M-V": 7.45, "PBE0-D3(BJ)": 7.7, "r²SCAN-D4": 7.74, "B2GP-PLYP-D3(BJ)": 7.79, "CCSD(T)": 7.7}, "Hartree–Fock_orbitals_[binding_eV,kinetic_eV,electrons]": [[7.9, 39.1, 2, "moved to the ionisation energy"], [8.1, 40.5, 4], [12.8, 22.5, 2], [15.5, 23.8, 4], [15.6, 52.6, 2], [16.0, 50.6, 4], [16.4, 48.3, 4], [16.8, 48.6, 6], [17.7, 49.3, 2], [20.7, 67.0, 4], [21.4, 61.9, 2], [24.7, 10.5, 2], [39.3, 76.4, 4], [40.1, 77.1, 2], [52.3, 48.7, 6], [92.2, 36.2, 2], [308.6, 436.2, 6], [560.6, 794.4, 6]], "BEB_cross_section_Å²": {"8 eV": 0.126, "10 eV": 1.33, "12 eV": 2.48, "15 eV": 4.05, "20 eV": 7.45, "30 eV": 13.0, "50 eV": 17.5, "70 eV": 18.6, "100 eV": 18.3, "200 eV": 14.8, "500 eV": 8.84, "1000 eV": 5.41}, "its_peak": {"eV": 76, "Å²": 18.6}, "BEB_rate_coefficient_for_Maxwellian_electrons_m³_per_s": {"kT = 2 eV": {"value": 1.3e-15, "with_the_methods'_highest_and_lowest_ionisation_energies": [1.2e-15, 1.3e-15]}, "kT = 3 eV": {"value": 7e-15, "with_the_methods'_highest_and_lowest_ionisation_energies": [6.5e-15, 7e-15]}, "kT = 5 eV": {"value": 3.3e-14, "with_the_methods'_highest_and_lowest_ionisation_energies": [3.1e-14, 3.3e-14]}, "kT = 10 eV": {"value": 1.4e-13, "with_the_methods'_highest_and_lowest_ionisation_energies": [1.4e-13, 1.4e-13]}}, "on_G₀W₀'s_levels": {"G₀W₀_levels_[binding_eV,kinetic_eV,electrons,make-up]": [[7.5, 43.2, 4, "64% W 5d, 22% O 2p"], [7.7, 42.5, 2, "64% W 5d, 22% O 2p"], [11.8, 25.3, 2, "59% P 3p"], [13.7, 55.1, 2, "53% O 2p, 21% C 2p"], [14.1, 49.3, 4, "48% O 2p, 22% C 2p"], [14.2, 41.3, 2, "45% O 2p"], [14.3, 35.5, 2, "25% H 1s, 21% P 3p"], [14.6, 45.3, 4, "46% O 2p, 28% C 2p"], [14.7, 34.6, 2, "25% P 3p, 25% O 2p"], [15.0, 44.0, 2, "47% O 2p, 27% C 2p"], [15.0, 50.6, 4, "52% O 2p, 28% C 2p"], [17.6, 66.8, 4, "46% O 2p, 23% C 2s"], [18.2, 58.8, 2, "33% O 2p, 28% C 2s"], [21.9, 10.4, 2, "57% P 3s, 36% H 1s"], [32.9, 77.6, 4, "57% O 2s"], [33.6, 78.3, 2, "58% O 2s"], [47.3, 49.0, 6, "97% W 5p", "DFT's"], [82.8, 36.9, 2, "94% W 5s", "DFT's"], [282.0, 435.4, 6, "99% C 1s", "DFT's"], [524.0, 793.7, 6, "100% O 1s", "DFT's"]], "BEB_cross_section_Å²": {"8 eV": 0.275, "10 eV": 1.57, "12 eV": 2.77, "15 eV": 4.73, "20 eV": 9.29, "30 eV": 15.5, "50 eV": 20.4, "70 eV": 21.5, "100 eV": 21.0, "200 eV": 16.8, "500 eV": 10.0, "1000 eV": 6.1}, "its_peak": {"eV": 74, "Å²": 21.6}, "BEB_rate_coefficient_for_Maxwellian_electrons_m³_per_s": {"kT = 2 eV": 1.6e-15, "kT = 3 eV": 8.4e-15, "kT = 5 eV": 3.9e-14, "kT = 10 eV": 1.7e-13}, "agreement": "Its first level, at 7.47 eV, is 1% below ωB97M-V's vertical ionisation energy without its spin–orbit shift. Its peak is 16% above that on Hartree–Fock's levels, and its rate at kT = 3 eV is 20% above theirs."}, "in_ωB97M-V": {"dipole_moment_D": 6.64, "mean_polarisability_Å³": 18.7}, "atoms_in_ωB97X-D3(BJ)_Å": "W 0.000 0.000 0.000; C 0.502 1.264 -1.352; O 0.811 2.006 -2.185; C 1.577 0.621 1.069; O 2.524 0.975 1.612; C 1.173 -1.231 -0.887; O 1.878 -1.961 -1.445; P -1.849 -0.763 -1.428; H -2.488 -2.010 -1.249; H -1.497 -0.921 -2.780; H -3.026 -0.007 -1.624", "run_times": ["ωB97X-D3(BJ) relaxations of a neutral species, with its vibrations, and its single points in four functionals and with spin–orbit coupling, and its ions at that structure, its Hartree–Fock orbitals and its dipole in small fields, in PySCF (11 atoms): 2,388 s on 8 vCPUs (AMD EPYC).", "ωB97X-D3(BJ) single points of a neutral and its cation, with the neutral's Hartree–Fock orbitals and G0W0 levels, in PySCF (11 atoms): 112 s on 8 vCPUs (Intel Xeon)."]}